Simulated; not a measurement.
{"formula": "BaReH9", "space_group": "Cmcm", "property": "elastic stiffness", "method": {"name": "r²SCAN, from the stresses under strains of about 1% with the atoms relaxed, at 0 K", "program": "dft", "known_error": "In our tests of r²SCAN on semiconductors and insulators without moments, the bulk modulus was typically 6% from the measured one (167 crystals), and the shear modulus 4%, mostly too high (57)."}, "notes": ["The constants are the independent ones, in Voigt's notation, with x along a and y in the plane of a and b.", "The first three moduli are a polycrystal's, as Hill's means of Reuss's and Voigt's bounds, and they give the sound speeds and the Debye temperature. The hydrostatic bulk modulus is a single crystal's, in the limit of zero pressure. The minimum conductivity is Cahill's estimate of what vibrations alone would carry in the same solid fully disordered, at high temperature, and isn't the crystal's.", "An elastically stable crystal can still have unstable vibrations.", "The values leave out spin–orbit coupling.", "The remaining notes are on the crystal's structure and ground state.", "The gap in r²SCAN is typically 20 to 30% too narrow, by our tests.", "With spin–orbit coupling a gap in r²SCAN is usually too narrow, so it needn't be nearer the real one than the gap without."], "values": {"bulk_modulus_GPa": 33.3, "shear_modulus_GPa": 17.3, "young_modulus_GPa": 44.2, "poisson_ratio": 0.28, "elastically_stable": true, "elastic_constants_GPa": {"C11": 52.7, "C12": 20.3, "C13": 21.9, "C22": 49.6, "C23": 26.3, "C33": 62.8, "C44": 19.4, "C55": 22.2, "C66": 14.1}, "density_g_per_cm3": 4.88, "hydrostatic_bulk_modulus_GPa": 33.0, "bulk_modulus_bounds_GPa": [33.0, 33.6], "shear_modulus_bounds_GPa": [17.0, 17.6], "universal_anisotropy_index": 0.18, "bulk_over_shear_modulus": 1.92, "young_moduli_along_x_y_z_GPa": [41.9, 35.8, 46.1], "linear_compressibilities_along_x_y_z_per_TPa": [11.6, 11.7, 6.98], "longitudinal_sound_speed_km_per_s": 3.4, "transverse_sound_speed_km_per_s": 1.88, "mean_sound_speed_km_per_s": 2.1, "debye_temperature_K": 287, "minimum_lattice_thermal_conductivity_W_per_m_K": 0.84}, "measured": ["Measured on BaReH9 (P63/mmc): bulk modulus 23.9 GPa (powder, X-ray diffraction in a diamond anvil cell to 33 GPa).", "Measured on BaReH9 (P63/mmc): density 4.86 g/cm³."], "structure": {"cell": {"a": 5.287, "b": 9.145, "c": 9.363}, "sites": [["Ba", "4a", 0, 0, 0], ["Re", "4c", 0, 0.3334, 0.25], ["H", "4c", 0, 0.1527, 0.25], ["H", "8f", 0, 0.4234, 0.0946], ["H", "8g", 0.225, 0.4652, 0.25], ["H", "16h", 0.2281, 0.2656, 0.1411]], "relaxed_in": "r²SCAN", "starting_structure": "a calculated one from the Open Quantum Materials Database"}, "ground_state": {"method": "r²SCAN", "program": "dft", "energy_above_hull_meV_per_atom": 0, "magnetic_order": "none"}, "run_times": {"this_property": ["r²SCAN relaxation in a fixed cell for the elastic constants, 7 runs (22 atoms, 108 k-points): from 7 s (2 steps) to 16 s (6 steps) on 16 vCPUs (AMD EPYC), summing to 81 s."]}}